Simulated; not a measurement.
{"formula": "VPt", "space_group": "P4/mmm", "property": "surface energy and work function", "of": {"face": "(1 0 0)", "termination": "half a plane of Pt, with V at 1.35 Å beneath it as cut"}, "method": {"name": "r²SCAN on a slab", "program": "dft", "known_error": "In our r²SCAN tests on four faces of Fe and Ni, work functions were 0.25 to 1.0 eV too low, and Fe's mean surface energy matched measurement; other magnets' are untested."}, "notes": ["Those differ slightly, which adds to the error of any difference between the runs, and can by itself fail a check.", "The slab was started in the crystal's magnetic order, and no other was tried at the face.", "The surface stress is rough: in our test on one face of a metal, it went from 0.8 to 1.9 N/m with the mesh and the thickness.", "The moments are sizes, for each element's outermost atoms, however deep those lie. Each is within a sphere whose radius is about 0.4 of its atom's shortest bond, so a change in that bond at the face changes the value by that alone.", "The cut leaves half of one plane on each side, and a face that ends in a whole plane can have very different values.", "The cut breaks 38.1 V–Pt (2.72 Å), 9.5 Pt–Pt (2.71 Å) and 9.5 V–V (2.71 Å) bonds per nm², for the two new faces together.", "The slab is bare and stoichiometric. A learned potential (PET-OMat) chose its cut and starting positions, from which r²SCAN relaxed it. A reconstruction may have been missed, and no other thickness was tried.", "The values leave out spin–orbit coupling.", "The remaining notes are on the crystal's structure and ground state.", "A real form can lie above another if it is made at high pressure or temperature. DFT can also misrank two forms, as r²SCAN puts rutile above anatase, and hcp Co above bcc.", "r²SCAN can give a metal moments that are too large, or that the real one lacks, and can choose the wrong order."], "caution": "The crystal's structure or ground state is in some doubt; see the notes after the results.", "structure": {"cell": {"a": 2.706, "c": 3.878}, "sites": [["V", "1a", 0, 0, 0], ["Pt", "1d", 0.5, 0.5, 0.5]], "relaxed_in": "r²SCAN", "starting_structure": "a measured one from the Crystallography Open Database", "slab": {"atoms": 32, "thickness_A": 10.8, "surface_cell": {"a": 5.41, "b": 7.76, "gamma": 90.0}}}, "values": {"surface_energy_J_per_m2": 2.6, "work_function_eV": 4.39, "tensile_surface_stress_averaged_over_directions_N_per_m": 0.9, "outer_atoms_move_out_from_slab_middle_A": {"Pt": -0.05}, "moment_within_spheres_of_topmost_atoms_μB": {"V": 1.61}, "their_moment_within_spheres_in_the_crystal_μB": {"V": 1.1}}, "ground_state": {"method": "r²SCAN", "program": "dft", "energy_above_hull_meV_per_atom": 41, "magnetic_order": "antiferromagnetic"}, "notes_on_the_results": {"notes": ["Another cut of this face gives 2.65 J/m², as the mean of its two sides.", "The remaining notes are on the crystal's structure and ground state.", "The crystal lies 41 meV per atom above another structure of this formula, one from the Materials Project in space group Pmma."]}, "run_times": {"this_property": ["The learned potential PET-OMat, first guess at the structure, which DFT may not use (4 atoms): 7 s on 4 vCPUs (Intel Xeon).", "The learned potential PET-OMat, screening and relaxations of candidate slabs, 3 runs (at most 96 atoms): from 22 s (1 face) to 98 s (12 faces) on 16 vCPUs (AMD EPYC), summing to 2.4 min.", "r²SCAN relaxation in a fixed cell, 4 runs (spin-polarised, cell with vacuum): from 25 s (12 atoms, 100 k-points, 4 steps) to 68 s (32 atoms, 35 k-points, 4 steps) on 16 vCPUs (AMD EPYC), summing to 3.2 min.", "r²SCAN single point, 5 runs (spin-polarised): from 12 s (8 atoms, 1,700 k-points) to 87 s (32 atoms, 70 k-points, cell with vacuum) on 16 vCPUs (AMD EPYC), summing to 3.7 min.", "r²SCAN single point, 3 runs (4 atoms, spin-polarised): from 26 s (3,825 k-points) to 67 s (3,360 k-points) on 4 vCPUs (AMD EPYC), summing to 2.5 min.", "r²SCAN single point, 2 runs (spin-polarised, cell with vacuum): 2.5 min (16 atoms, 140 k-points) and 6.8 min (12 atoms, 225 k-points) on 16 vCPUs (AMD EPYC).", "r²SCAN relaxation in a fixed cell (16 atoms, 70 k-points, spin-polarised, cell with vacuum, 3 steps): 3.2 min on 16 vCPUs (AMD EPYC).", "Together these used 6.0 vCPU-hours.", "These runs were for 5 cuts of its faces together."]}}